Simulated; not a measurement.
{"fragment": "SiF2I2", "formula": "SiF2I2", "face": "Ti₅Si₃(0001)", "about": "Part of a network of reactions for the thermal atomic layer deposition of Ti5Si3 on itself. The slab was cut from the crystal at rev-vdW-DF2's lattice (a = 7.444, c = 5.105 Å), and is 7.7 Å thick, with its lowest 53% of atoms held and Si and Ti outermost. In rev-vdW-DF2 it had the lowest surface energy of 13 endings of 3 low-index faces that aren't polar, each in its smallest cell, at chemical potentials midway between those of the film's equilibria with its two neighbouring solids. It's a magnet in rev-vdW-DF2, with up to 0.3 μB on an atom, and the learned potentials that proposed its structures take no spin. In rev-vdW-DF2's tests of this slab with Cl, CO and an adatom, a finer k-mesh than the energies' moved an energy of adsorption by up to 0.005 eV (0.2%), and more held layers by 0.08 eV (3.8%), where the percentages are of those energies' mean size. The moments lie in the slab's held underside, and the calculated crystal has none. They vary by a few μB a cell with the method and the k-mesh, at little cost in energy. r²SCAN+rVV10 would make the clean slab a stronger magnet, and 10 meV an atom lower than without spin, but that state isn't used.", "method": "Plane-wave PAW DFT. rev-vdW-DF2 made the structures and vibrations, from starts that learned potentials proposed, and r²SCAN+rVV10, optB88-vdW and RPBE are single points on those structures. optB88-vdW is close kin to rev-vdW-DF2, so their agreement shows little, and RPBE has no dispersion, so it binds large fragments too weakly. A star marks what is adsorbed. Each fragment is alone in its cell on a clean face, where a film that grows is crowded and rough. Energies are electronic, with no zero-point energy unless they say so. The slab is Ti54Si36, with its lowest 48 atoms held, in a cell of 1.44 nm² by 25 Å, with a dipole correction. Its k-mesh is 2×2 shifted for structures and 3×3 shifted for energies, which are extrapolated from a Gaussian smearing of 0.2 eV. Each energy had a search for lower electronic states. rev-vdW-DF2's also tested for a magnet, and the other methods have spin only where it found one. Free molecules and solids were relaxed in rev-vdW-DF2 too, in cells and meshes of their own, and each method has one cutoff for them and the slab. Atoms count as bonded within 1.22 times the sum of their covalent radii plus 0.1 Å, and hollows of different stacking aren't told apart. Wavenumbers are with the slab held still, so by the reduced mass the stretch of a bond to one of its atoms is too low, by up to about half where that atom is much the lighter.", "search": "The learned potential PET-MAD relaxed 112 starts, which were made by bringing the free molecule down onto the face, and as that could put its centre on the slab, 72 more that were docked. It then tried 96 changes to the lowest. Another learned potential relaxed 144 more starts. DFT relaxed 2 of the proposed structures.", "known_errors": ["Against 9 binding energies of H, O and small molecules on Ru, Rh and Ir, derived from measurements, the mean absolute error was 0.33 eV (29% of the mean size) in rev-vdW-DF2, 0.49 (43%) in r²SCAN+rVV10, 0.33 (29%) in optB88-vdW and 0.29 (25%) in RPBE. In rev-vdW-DF2, all of them were too strong. RPBE's error is mostly that of NH₃ and two alkanes, which it binds too weakly or not at all. In rev-vdW-DF2, 7 differences between them of over 0.2 eV (0.61 on average) were 25% off, and 100% had the right sign. So rev-vdW-DF2 missed our pass mark (0.2 eV and 25%, with differences under 50% off and 85% right in sign). Trends between faces are barely tested. No measured case had a halogen, a precursor or a large ligand, or was on Mo or a compound.", "A random 75 early fragments were searched again, about three times as hard and from another seed. In rev-vdW-DF2 that found a state over 0.1 eV lower (3% of a mean formation energy) in 6 of them, by at most 0.8 eV. The larger ones among them had had about 50 to 65 starts on PET-MAD, where later ones have 112."], "first_starts_that_became_something_else_on_PET-MAD": {"SiF2I* + I*": 58, "SiF2* + 2 I*": 39}, "adsorption_energy_eV": {"reaction": "SiF2I2(g) → SiF2I2*", "rev-vdW-DF2": -2.69, "r²SCAN+rVV10": -2.72, "optB88-vdW": -2.7, "RPBE": -1.25, "range": "1.47 eV, 63% of their mean size (0.03 eV without RPBE)", "signs": "agree"}, "formation_energy_eV": {"reaction": "2 HF(g) + SiH4(g) + 2 HI(g) → SiF2I2* + 4 H2(g)", "rev-vdW-DF2": -6.45, "r²SCAN+rVV10": -6.71, "optB88-vdW": -6.6, "RPBE": -4.62, "range": "2.09 eV, 34% of their mean size (0.26 eV without RPBE)", "signs": "agree"}, "desorption": {"about": "Whole, by detailed balance with an ideal gas, assuming that every collision sticks with no barrier, on 15 sites a nm². It may react sooner. The adsorbate's atoms vibrate harmonically on a rigid slab, with imaginary modes and those under 50 cm⁻¹ raised to that, which understates the entropy of what is loosely bound.", "°C": [200, 300, 400], "rev-vdW-DF2_zero_point_change_on_adsorbing_eV": -0.02, "free_energy_of_adsorption_at_10_Pa_eV": {"rev-vdW-DF2": [-1.36, -1.09, -0.83], "r²SCAN+rVV10": [-1.38, -1.12, -0.85], "optB88-vdW": [-1.37, -1.1, -0.83], "RPBE": [0.09, 0.35, 0.62]}, "log10_rate_constant_per_s": {"rev-vdW-DF2": [-10.8, -6.0, -2.6], "r²SCAN+rVV10": [-11.1, -6.2, -2.8], "optB88-vdW": [-10.9, -6.0, -2.7], "RPBE": [4.6, 6.7, 8.2], "range": [15.7, 12.9, 11.0], "range_without_RPBE": [0.3, 0.2, 0.2]}}, "in_rev-vdW-DF2": {"bonded": "F to 1 Ti; Si to 1 Si and 1 Ti; I to 1 Si and 2 Ti; I to 1 Ti", "bonds_to_the_slab_Å": {"F1–Ti(s)": [2.19], "Si2–Si(s)": [2.67], "Si2–Ti(s)": [2.71], "I4–Ti(s)": [2.73, 3.01], "I4–Si(s)": [3.12], "I5–Ti(s)": [2.81]}, "own_bonds_Å": {"F1–Si2": 1.74, "Si2–F3": 1.62, "Si2–I4": 3.08, "Si2–I5": 2.69}, "bader_charge_e": -1.11, "bader_charges_e": {"F1": -0.87, "Si2": 1.49, "F3": -0.86, "I4": -0.45, "I5": -0.43}, "work_function_eV": {"clean": 4.54, "with_it": 4.81}, "d_band_centre_of_the_bonded_atoms_when_clean_eV": 0.95, "moment_of_the_cell_μB": {"clean": 2.07, "with_it": 1.42}, "largest_move_of_a_slab_atom_Å": 0.33, "wavenumbers_cm-1": "35 39 55 78 83 96 115 151 178 184 194 267 335 527 784", "poses_and_their_eV_above_it_on_the_structures_mesh": [["F to 1 Ti; Si to 1 Si and 1 Ti; I to 1 Si and 2 Ti; I to 1 Ti", 0.0], ["Si to 3 Ti; F to 1 Ti; I to 1 Ti (×2)", 0.05]], "structure_Å": "F1 0.00 0.00 2.09; Si2 -1.28 1.17 2.19; F3 -1.14 1.50 3.78; I4 1.14 3.07 2.24; I5 -3.36 -0.47 2.69; Ti(s) 0.68 -0.09 0.01; Ti(s) -0.89 2.79 0.05; Si(s) -1.83 0.43 -0.32; Ti(s) 2.34 2.82 -0.20; Si(s) 0.71 4.90 -0.25; Ti(s) -4.04 -0.90 -0.01"}, "doubts": ["Some of these results are doubtful; see the notes after them."], "notes_on_the_results": {"doubts": ["It has no spin in r²SCAN+rVV10, which would make the slab a stronger magnet. Its energy includes rev-vdW-DF2's change with spin less the clean slab's, of -0.01 eV.", "It had the program's warning on its electronic state: unconfirmed state."]}, "run_times": ["a search for a fragment's poses with the learned potential PET-MAD (95 atoms): 2,099 s on 16 vCPUs (Intel Xeon).", "relaxations with a learned potential, and not DFT (95 atoms): 19 s on one shared H100.", "rev-vdW-DF2 relaxation of a slab, 3 runs (90 to 95 atoms): 360 to 1,386 s each on 16 vCPUs (AMD EPYC, Intel Xeon).", "rev-vdW-DF2 single point on a slab, with a search for lower electronic states, 6 runs (90 to 95 atoms): 38 to 9,352 s each on 16 vCPUs (AMD EPYC, Intel Xeon).", "r²SCAN+rVV10 single point on a slab, with a search for lower electronic states, 2 runs (90 to 95 atoms): 236 to 334 s each on 16 vCPUs (AMD EPYC, Intel Xeon).", "optB88-vdW single point on a slab, with a search for lower electronic states, 2 runs (90 to 95 atoms): 889 to 2,772 s each on 16 vCPUs (AMD EPYC, Intel Xeon).", "RPBE single point on a slab, with a search for lower electronic states, 2 runs (90 to 95 atoms): 1,175 to 3,133 s each on 16 vCPUs (AMD EPYC).", "rev-vdW-DF2 force constants of an adsorbate by finite differences in the DFT code (95 atoms): 1,126 s on 16 vCPUs (AMD EPYC)."]}